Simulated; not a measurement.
{"material": "amorphous SiO₂/largely crystalline HfO₂ with an oxide layer of 50% Lu and 50% V", "family": "dipole layers between amorphous silica and largely crystalline hafnia", "design": {"dopant": "V", "codopant": "Lu", "share": 50}, "added_cations_1e14_per_cm2": {"Lu": 3.63, "V": 3.63}, "method": "Learned potentials made this structure. NEP89 quenched the two films, and PET-MAD relaxed them, and then, with every mass set to 25 u, melted the middle of the stack at 5000 K, held it at 3200 K for 4.5 ps, cooled it to 1400 K in 9 ps and then to 100 K, and relaxed it. r²SCAN in our DFT code at 500 eV (PAW, Γ point, dipole correction) then relaxed it for up to 12 steps, towards 0.12 eV/Å. Atoms tagged 0 stayed where the potentials put them, and those tagged 2 moved as one body. The undoped stacks' and crystalline oxides' values were calculated beforehand in our DFT code, with the same PAW files. A threshold shift is the vacuum step of a blank, which is the same stack with a layer of HfO₂, less this stack's.", "check_against_measurements": {"summary": "This method missed its check against measured shifts twice. At first, against the stack with no layer, only three of La, Al, Y, Mg and Sc had the right sign, where four were asked. The blank was brought in after that, and Ti, Ta, Sr and three lanthanides were tried, the last with Y standing in for them in the melt. Differences between layers were then 0.32 V off (root mean square), where 0.25 was allowed and predicting no change gives 0.44. Against the blank, ten of the 11 shifts were too negative, and two of the three measured as positive weren't reproduced. The most negative shift was about twice the largest reported for it, and for the four new elements with negative measured shifts, differences were no better than predicting none. So the check supports a large change's direction, and not its size. Most measured doses are unknown, and two values are inferred from abstracts. The other elements, and the gap, thickness and energy, are unchecked.", "properties": {"threshold shift": {"bar": "missed, with differences between layers 0.32 V off, where 0.25 was allowed and predicting no change gives 0.44, and two of three measured positive shifts not reproduced", "least_change_taken_as_resolved": "0.75 V"}}}, "limits": "There is no silicon channel, gate metal or fixed charge, and the layer was put at the interface by hand. The potentials have no explicit long-range electrostatics. PET-MAD's energies favour large dipoles more than r²SCAN's do, so it probably exaggerates differences between layers. The slab's free faces can set its gap. The melt's height is fixed by an assumed volume for each oxide, which the added thickness mostly repeats.", "zero_of_the_shifts": "The blank only adds HfO₂ to HfO₂, which should shift nothing, yet its vacuum step lies 0.26 ± 0.05 V from that of the stack with no layer, for an unknown cause. So the zero of these shifts is unsure by about that much, and those from the blank were mostly more negative than the measured ones. This layer's mean shift is negative from the blank and positive from the stack with no layer, so the calculation doesn't show which way it moves a threshold.", "cells": 128, "threshold_shift_V": {"mean": -0.132, "standard_error": 0.076}, "added_thickness_angstrom": {"mean": 3.034, "standard_error": 0.025}, "slab_gap_r2SCAN_plus_HSE06_opening_eV": {"mean": 3.2, "standard_error": 0.061}, "energy_per_cation_from_crystalline_oxide_eV": {"mean": -0.055, "standard_error": 0.032}, "single_cells_shifts_V": [-0.88, -0.03, 0.07, -1.28, 0.11, 1.68, -0.32, -0.82, -0.33, -0.5, -0.33, 1.09, 0.33, -2.18, 1.2, -1.11, -1.44, -0.16, 1.51, 1.13, -0.33, -0.07, 0.24, 0.58, -0.0, -0.26, -0.96, 0.28, -1.12, 0.08, -0.44, -0.51, -0.32, 0.6, -0.75, 0.05, -1.65, -0.5, 0.68, 0.33, 0.47, -0.21, -0.48, 0.06, 0.26, 2.06, -0.57, 0.98, 0.06, 0.13, -0.01, -0.03, 0.05, -0.1, 2.19, 0.14, 0.86, -0.56, -1.15, -0.75, -0.93, -0.01, 1.51, 0.84, 1.66, -1.46, 1.69, -0.35, -1.25, -0.56, -2.26, 0.66, 0.86, -0.88, 0.3, -1.94, 0.47, -2.03, 0.07, -0.51, -0.0, 0.04, -2.04, -0.83, -0.54, 0.39, -0.61, -0.33, -1.01, -0.75, 0.71, 0.57, -0.07, 0.35, 1.28, -0.07, -0.99, -0.47, 0.01, -1.25, -0.73, 1.0, 0.11, 0.21, -0.99, -0.34, -0.71, 0.85, -0.11, -0.58, 0.38, -0.65, 0.48, 0.43, -0.49, 0.26, -1.17, -0.08, 0.25, -0.75, -0.35, -0.59, -0.37, -1.26, -0.82, 0.13, 0.21, 1.38], "report": "Means over 128 cells, each ± its standard error. Learned potentials melted, quenched and relaxed them, and r²SCAN relaxed their middles further.\nThreshold shift from the blank: −0.13 ± 0.08 V. Single cells scatter by 0.86 V, with quartiles of −0.67, −0.08 and +0.33 V.\nThat is a dipole of −0.05 ± 0.03 D for each added cation, counted positive where the hafnia's side is positive.\nFrom the stack with no layer, the shift would be +0.13 ± 0.08 V. The check against measurements didn't settle which zero is better. The two zeros give opposite signs here.\nFormal ionic charges on the same atoms, with no electronic screening, would give −0.25 ± 0.36 V from the blank.\nIn 4 of the cells, HSE06 at fixed atoms moves the shift by −0.03 ± 0.04 V. That isn't included.\nNo measured shift was compared for Lu.\nNo measured shift was compared for V.\nLu: effective coordination number 5.1, with Lu–O bonds of 2.19 Å. Of its oxygens, 37% also bind Si and 49% Hf. Its depths have a standard deviation of 2.1 Å.\nV: effective coordination number 3.9, with V–O bonds of 1.72 Å. Of its oxygens, 18% also bind Si and 53% Hf. Its depths have a standard deviation of 1.9 Å.\nAgainst the stack with no layer, Si–O–Si bridges change by −1.3 ± 0.2 a cell, and oxygens on just one Si by +2.6 ± 0.4. Against the blank, whose HfO₂ itself opens about two bridges, they change by +0.8 ± 0.2 and −1.5 ± 0.4.\nThickness added to the stack with no layer: +3.03 ± 0.03 Å. The melt was held 2.96 Å taller, by an assumed 40.9 Å³ for each added cation with its oxygen, so this thickness mostly repeats an input.\nGap of the whole slab: 3.20 ± 0.06 eV, against 5.09 in the blank. It is r²SCAN's mean of 1.97 eV, plus the 1.23 eV that HSE06 adds in 4 of the cells.\nIn r²SCAN the highest filled state lies 93% on O, with 32% in the two unmelted outer layers. In r²SCAN the lowest empty state lies 71% on V, 26% on O, with 1% in the two unmelted outer layers. A state's shares are as our DFT code divides it among the atoms, and another division would give other shares.\nEnergy to take in a cation from Lu₂O₃ (space group 206, relaxed in r²SCAN in VASP) and V₂O₅ (space group 59, relaxed in r²SCAN in VASP): −0.05 ± 0.03 eV. It includes what the fast quench leaves in the glass.\nr²SCAN's root mean square force on the melted atoms was 0.20 eV/Å before it relaxed them. The largest force left in a cell has a median of 0.10 eV/Å, and is at most 2.25.", "run_times": ["melt and quench of 2 cells with the learned potential PET-MAD, 64 runs (168 atoms): 2,407 to 5,410 s each on 4 vCPUs (AMD EPYC, Intel Xeon).", "r²SCAN relaxation in our DFT code, 128 runs (168 atoms): 108 to 1,601 s each on 16 vCPUs (AMD EPYC, Intel Xeon).", "HSE06 single point in our DFT code, 4 runs (168 atoms): 664 to 1,218 s each on 16 vCPUs (AMD EPYC, Intel Xeon)."]}